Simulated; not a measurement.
{"formula": "K2Cr2PuS6", "space_group": "C2/m", "property": "relaxed structure and formation energy", "method": {"name": "r²SCAN", "program": "dft", "known_error": "On compounds of Pa to Cm in our tests, with or without rVV10, it missed over 50 measured formation enthalpies by 0.07 to 0.08 eV per atom and 147 volumes by 2.2% on average."}, "notes": ["A learned potential took the relaxation's first steps, and DFT finished it. No distortion of lower symmetry was looked for, except any that an order of spins or orbitals brings, so the crystal may be unstable against one.", "The values with spin–orbit coupling rest on a further run, with no atom moved and the spins started along c. All the others leave it out. With Pa to Cm we haven't tested the coupling's effect on the formation energy against measurement, and it can differ much between functionals and between programs.", "The hull is built from a list of measured and predicted phases of these elements, in the same method. Most of those were relaxed by a learned potential and then loosely by DFT, which in a few left the potential's cell as it was.", "In our tests the cohesive energies of 22 transition metals missed by 0.4 eV per atom on average, and a compound carries its elements' errors in proportion.", "In our tests the cohesive energies of Th to Cm missed by up to 1 eV per atom.", "The density takes Pu's mass number as 244.", "A label such as S1 counts that element's sites, in the structure's order.", "Our list of phases has no other structure of this formula, so none was compared.", "A partly filled 5f shell has several states in r²SCAN, and a calculation can end in one that is up to 0.1 eV per atom above the lowest, with another gap and another ranking of the magnetic orders.", "The moments on plutonium are the spins alone, without the orbital moment, which opposes the spin and is usually as large or larger. The real moments on plutonium, and their order, may be quite different, or they may vanish. With five 5f electrons plutonium's real moment is about 1 μB at most, and with six it is zero, so a larger spin here doesn't mean a larger real moment.", "Plutonium has no stable isotope, so this crystal is radioactive.", "r²SCAN can choose the wrong magnetic order, or give one to a crystal that really has none."], "caution": "Some of these results are doubtful; see the notes after them.", "structure": {"cell": {"a": 6.267, "b": 11.203, "c": 7.739, "beta": 105.43}, "sites": [["K", "4g", 0, 0.1616, 0], ["Cr", "4h", 0, 0.3344, 0.5], ["Pu", "2c", 0, 0, 0.5], ["S", "4i", 0.3039, 0, 0.3128], ["S", "8j", 0.2357, 0.1821, 0.6807]], "relaxed_in": "r²SCAN", "before_relaxation": {"source": "a calculated one from the Alexandria database", "space_group": "C2/m", "cell": {"a": 6.286, "b": 11.06, "c": 7.773, "beta": 104.89}, "sites": [["K", "4g", 0, 0.1615, 0], ["Cr", "4h", 0, 0.3335, 0.5], ["Pu", "2c", 0, 0, 0.5], ["S", "4i", 0.3071, 0, 0.3165], ["S", "8j", 0.2374, 0.1818, 0.6809]]}}, "values": {"formation_energy_eV_per_atom": -1.441, "energy_above_hull_meV_per_atom": 10, "cohesive_energy_eV_per_atom": 4.14, "band_gap_eV": 0.69, "gap_is_direct": false, "least_direct_gap_eV": 0.86, "density_g_per_cm3": 3.92, "volume_Å3_per_atom": 23.81, "magnetic_order": "ferromagnetic", "kind_of_order_is_decided_in_this_method": false, "net_moment_μB_per_formula_unit": 10.0, "formation_energy_with_spin_orbit_eV_per_atom": -1.451, "band_gap_with_spin_orbit_eV": 0.8, "dimensions_of_bonding": 3, "is_polar": false, "nearest_neighbours_Å": {"Cr–S": 2.44, "Pu–S": 2.68, "K–S": 3.12}, "neighbours": {"K": "6 S (2 at 3.12 and 4 at 3.21 Å)", "Cr": "6 S (4 at 2.44 and 2 at 2.47 Å) [CrS₆ octahedron, angles 83 to 95°]", "Pu": "6 S at 2.68 Å [PuS₆ octahedron, angles 81 to 99°]", "S1": "2 Cr at 2.47 Å, 1 Pu at 2.68 Å and 2 K at 3.21 Å", "S2": "2 Cr at 2.44 Å, 1 Pu at 2.68 Å and 2 K at 3.12 and 3.21 Å"}, "shortest_distances_of_other_pairs_Å": {"K–K": 3.62, "Cr–Pu": 3.64, "Cr–Cr": 3.66}, "lowest_mixture_of_other_formulas": [{"formula": "KCr3S5", "space_group": "C2/m", "share_of_atoms": 0.545, "formation_energy_eV_per_atom": -1.182, "structure_is_from": "the Materials Project"}, {"formula": "K2PuS3", "space_group": "C2/m", "share_of_atoms": 0.242, "formation_energy_eV_per_atom": -1.741, "structure_is_from": "Alexandria"}, {"formula": "KPuS2", "space_group": "R-3m", "share_of_atoms": 0.121, "formation_energy_eV_per_atom": -1.993, "structure_is_by_analogy": true}, {"formula": "KPu2S6", "space_group": "Immm", "share_of_atoms": 0.091, "formation_energy_eV_per_atom": -1.569, "structure_is_by_analogy": true}], "energy_above_that_mixture_meV_per_atom": 10}, "notes_on_the_results": {"notes": ["Through its 6 S, Cr shares edges with 3 Cr and 3 Pu. Through its 6 S, Pu shares edges with 6 Cr. That count leaves out K.", "The formation energy is relative to bcc K, antiferromagnetic bcc Cr, distorted δ-Pu (not its usual form, antiferromagnetic in r²SCAN, unlike the real metal) and orthorhombic S₈.", "The magnetic order is undecided, since the lowest states are too close to rank with confidence.", "The band gap is indirect, from the zone-boundary point k = (0, 1, 0) to a point near k = (0.62, 0, −0.16). Both edges of the gap belong to the majority spin. The least direct gap within one spin lies at a point near k = (0.27, 1, 0.17). r²SCAN puts the filled 5f levels of plutonium too high and the empty ones too low, so the real gap may be much wider than r²SCAN's. Here k is in the reciprocal axes of the conventional cell."]}, "run_times": {"relaxation_and_ground_state": ["The learned potential PET-OMat, first guess at the structure, which DFT may not use (11 atoms): 8 s on 4 vCPUs (AMD EPYC).", "r²SCAN single point, 7 runs (11 atoms, spin-polarised): from 81 s to 6.0 min (both of those: 80 k-points, light settings) on 4 vCPUs (Intel Xeon), summing to 15 min.", "r²SCAN single point, 19 runs (spin-polarised): from 23 s (22 atoms, 40 k-points, light settings) to 3.7 min (44 atoms, 40 k-points) on 16 vCPUs, summing to 26 min.", "r²SCAN relaxation, 2 runs (spin-polarised): 1.9 min (11 atoms, 80 k-points, 6 steps) and 6.6 min (44 atoms, 24 k-points, 5 steps) on 16 vCPUs (Intel Xeon).", "r²SCAN single point with band energies, 3 runs (11 atoms, 160 k-points, spin-polarised): from 40 s (bands at 168 k-points) to 82 s (bands at 15 k-points) on 16 vCPUs, summing to 3.1 min.", "r²SCAN single point with band energies (11 atoms, 48 k-points, bands at 18 k-points, spin-polarised): 1.8 min on 4 vCPUs (Intel Xeon).", "r²SCAN+SOC single point with band energies, 2 runs (11 atoms, 48 k-points): 3.8 min (bands at 18 k-points) and 6.5 min (with a search for the band edges over many further k-points) on 16 vCPUs (Intel Xeon).", "Together these used 14 vCPU-hours."]}}